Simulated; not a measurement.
{"film": "amorphous Ga–Zn oxide (Ga:Zn = 1:1)", "defect": "one added H", "series": "Added H atoms in amorphous Ga–Zn oxide (Ga:Zn = 1:1), from site to site", "method": "Plane-wave PAW DFT in our DFT code, at the one k-point (¼, ¼, ¼) and at the film's own fixed lattice. r²SCAN found the structures, with the middle of a smooth cutoff at 330 eV in the searches and then at 540 eV. HSE06, DD-PBE0 and HISS are single points at those structures, at 510 eV. DD-PBE0 has 1/ε∞ = 0.306 of exact exchange, by the film's calculated ε∞, and HISS is a double range-separated hybrid. An even number of electrons was relaxed without spin, and then tested for a lower magnetic state in r²SCAN, but in the hybrids only at saddles with a narrow gap. \"HSE06, relaxed\" is no single point, but has each structure converged again in HSE06. At each charge DFT relaxed starting structures about the site, and for a full shell that stayed there a learned potential proposed more. The lowest form at the site was taken, which needn't be the lowest in the cell. Where hops were searched, it then settled, step by step, into any lower minimum that it reaches with its electrons kept, either over less than 0.2 eV or, if that minimum is no hop away, by a way no higher than its lowest hop. Values are for the settled form unless they say otherwise. H was searched throughout one sphere, of radius 3.5 Å about an O, so its forms lie at different places. At +1 it's a hydroxyl. At −1 it was searched as H⁻ on metal, and separately as a hydroxyl beside two electrons that metals trap within 4.2 Å of the H, and a level takes the lower of those in each method unless it says otherwise. That second search mostly began by drawing two metals together as the O between them made way. It had no learned potential, hops or settling, so how fast its form arises is unknown, and charge 0 wasn't started from it. A hop moves an O or H by over 1.5 Å to another site, or changes what an H is bonded to. It keeps any trapped electrons at every minimum and saddle on its way, and in r²SCAN has a barrier back of at least 0.15 eV. Its barrier is r²SCAN's highest saddle over the start, with no zero-point energy or correction for images. Where it has several, those within 0.1 eV of that one were tested too, and some lower ones, as where its prefactor is large. Its rate adds the waiting time over any of them that lengthens the wait by a quarter or more in some method. An untested one may still be the slowest. A rate is along that one way, and counts no time in any minimum but the start. A hop's end may fall further. A single hop may be undone, so these aren't the activation energies of diffusion. Climbing-image nudged elastic bands (NEBs) ran towards the likeliest neighbouring minima. A saddle was sought at each hump, and any that converged was relaxed down both sides, until saddles, or NEBs with no hump, joined the two ends, or a few rounds had run. The lowest hops found are given, with each sort of end in turn. Rates are from harmonic transition-state theory with quantum modes and no thermal expansion, times Skodje and Truhlar's tunnelling factor for a parabolic barrier. A prefactor is one saddle's rate divided by exp(−barrier/kT), so it includes the zero-point energy, which the barrier leaves out. Every method's rate has r²SCAN's prefactor, in which any other mode within 15 cm⁻¹ of zero counts as 15. The modes are the whole cell's, at the lower cutoff. Structures and charges are r²SCAN's. In, Ga and Zn count as bonded to O within 2.65, 2.35 and 2.5 Å, and to H within 2.45, 2.2 and 2.25. A bond to O is broken or made if it passes that by 0.15 Å on both sides. Coordinates are in Å from the O, the vacant site, the H or the middle of two H.", "film's_making": "The film is modelled by 8 cubic, periodic and stoichiometric cells of 162 atoms, with no surface and no hydrogen of their own. A learned potential cooled each from a melt, at 10 K/ps from 1,900 to 700 K, at no pressure. r²SCAN relaxed the cells to zero pressure, though a cube keeps a shear stress of about 1 GPa, and aged them: it put a vacancy (neutral, and +2) or a proton at each O, or a hydride beside each metal atom, relaxed, undid that and relaxed again, and kept any form that was over 0.04 eV lower with no O–O or metal–metal bond. A wider search can still find lower ones. A sputtered or ALD film isn't made so, and its structure may differ.", "known_errors": "At 34 sites r²SCAN's search was repeated with twice the effort and another seed. Of their 50 lowest barriers, 37 stayed within 0.05 eV. The rest moved by a median of 24%, and three several-fold, mostly as the defect began in another form. At the full cutoff and with opposite finite differences, 12 hops' r²SCAN prefactors moved by 0.08 of a decade (root mean square; 20%), but the harmonic approximation itself wasn't tested. Converged again in cells eight times as large, in r²SCAN at the lower cutoff, 61 barriers moved by 0.10 eV (root mean square; 12% of their mean), and most where the defect rearranges the film widely. Nine more had saddles whose filled level lay over r²SCAN's conduction edge or within 0.3 eV of it, and at least four of those ionised. Even with their electrons kept at the defect, the nine fell by 25% on average (17% in HSE06 at those structures), and two by over 75%. At the same structures, 31 r²SCAN barriers differed in VASP by 0.05 eV (root mean square; 6%). Against the RPA at the same structures, 36 barriers of defects with H were on average 12% lower in r²SCAN, and 7 to 8% in HSE06 and DD-PBE0, while HISS's scattered by 12%. For 24 of bare vacancies, the root mean square difference was 5% in HSE06 and DD-PBE0, 10% in r²SCAN and 14% in HISS. ", "lab_check": "We found no measurement of single hops in a film, or of H⁻'s, so only H⁺'s long-range diffusion was tested. For H⁺ in crystalline In₂O₃, HSE06's diffusivity at 450 °C was 6 times the measured one, within our bar of 30 times, but its activation energy was 44% (0.21 eV) too high, which misses our bar of 25%. In amorphous InGaZnO₄, HSE06's diffusivity (a geometric mean of eight cells) was off from four measured ones by a factor of 12 (from the logarithms' root mean square), within the bar of 30, being about 12 times too low at 100 °C and 19 times too high at 400. Its activation energy was 54% (0.44 eV) over the slope through those four, which misses the bar of 25%, and the other methods' were 46 to 68% over. The search was widened after the first comparison, in which HSE06 had a factor of 14 and 61%. The four are from one study, by way of a later paper's figure, of films rich in H whose ratio we took to be 1:1:1, and don't lie on one line: deuterium's slope up to 200 °C is 0.89 eV, and H's from 300 °C is 1.29. In crystalline ZnO, where we set no bar as measured slopes disagree, HSE06's diffusivity at 300 °C was about 85 times two measured ones, which traps may lower. Models of films' anneals and transistors' drift that were built on like calculations have missed their tests against measurements.", "cell": {"atoms": "Ga36 Zn36 O90", "side_Å": 12.65, "film's_density_g/cm³": 5.17}, "site": "cell 8, site 152, an O that was chosen at random, apart from its cell's others", "charges": [{"charge": "+1", "start": {"hydrogen_is": "a hydroxyl", "hydrogen": [{"nearest_O_Å": 1.003, "next_O_Å": 1.73, "between_those_O_Å": 2.7, "nearest_O's_metals": "Ga at 1.88 Å (4 O), Ga at 1.90 Å (4 O)", "Bader_charge_e": 0.64}]}, "search": "32 relaxations at neighbouring places, 86 NEBs and 100 saddles, after pooling with another search in this cell", "hops": [{"hop": "the proton moves to another O", "saddles_on_the_way": 2, "at_the_highest": "a rearrangement on the way", "H_moves_Å": [0.68], "film's_change": {"furthest_move": "Ga by 0.88 Å", "move_over_0.5_Å": "1 Ga and 1 O", "bonds_broken": "2 Ga–O and 1 Zn–O", "bonds_made": "1 Ga–O"}, "saddle": {"its_unstable_mode_moves_most": "Ga", "hydrogen": [{"nearest_O_Å": 1.026, "next_O_Å": 1.62, "between_those_O_Å": 2.62, "nearest_O's_metals": "Ga at 1.91 Å (4 O), Zn at 2.06 Å (4 O), Zn at 2.10 Å (4 O)", "Bader_charge_e": 0.64}], "moving_O's_metals": "Zn at 1.84 Å (5 O), Zn at 1.96 Å (4 O), Zn at 1.97 Å (5 O)", "atoms_within_3.5_Å_of_the_moving_O_xyz": "O 0.00 0.00 0.00; Zn -0.06 0.71 1.70; Zn -0.97 0.59 -1.60; Zn 1.47 -0.92 -0.93; Ga -0.30 -2.20 1.12; O 1.35 -2.29 0.45; Ga 1.49 2.18 -0.61; O -0.13 -1.10 -2.48; O 2.43 0.73 -1.21; O -2.62 0.89 -0.65; O -1.68 -2.45 -0.13; O 0.99 2.56 1.18; O -1.12 -1.33 2.50; O 0.09 2.39 -1.88; Zn -2.95 -0.93 -0.25; O -1.58 1.88 2.22; O 0.75 0.45 3.39", "imaginary_wavenumber_cm⁻¹": 142}, "end": {"hydrogen_is": "a hydroxyl", "hydrogen": [{"nearest_O_Å": 1.034, "next_O_Å": 1.58, "between_those_O_Å": 2.59, "nearest_O's_metals": "Ga at 1.91 Å (4 O), Zn at 2.05 Å (4 O), Zn at 2.07 Å (4 O)", "Bader_charge_e": 0.64}]}, "end_over_the_start_eV": {"r²SCAN": 0.22, "HSE06": 0.2, "DD-PBE0": 0.17, "HISS": 0.11, "HSE06, relaxed": 0.2}, "barrier_eV": {"r²SCAN": 0.53, "HSE06": 0.54, "DD-PBE0": 0.54, "HISS": 0.55, "HSE06, relaxed": 0.55}, "barrier's_range_across_methods": {"eV": 0.01, "percent_of_their_mean": 3}, "zero-point_change_eV": 0.0, "rates": {"100 °C": {"prefactor_THz": 9.7, "log10_of_the_rate_per_second": {"r²SCAN": 5.8, "HSE06": 5.6, "DD-PBE0": 5.6, "HISS": 5.6, "HSE06, relaxed": 5.6}, "range_in_decades": 0.2, "H's_rate_over_D's": 1.1}, "250 °C": {"prefactor_THz": 9.5, "log10_of_the_rate_per_second": {"r²SCAN": 7.8, "HSE06": 7.7, "DD-PBE0": 7.7, "HISS": 7.7, "HSE06, relaxed": 7.7}, "range_in_decades": 0.1, "H's_rate_over_D's": 1.1}, "400 °C": {"prefactor_THz": 9.2, "log10_of_the_rate_per_second": {"r²SCAN": 9.0, "HSE06": 8.9, "DD-PBE0": 8.9, "HISS": 8.9, "HSE06, relaxed": 8.9}, "range_in_decades": 0.1, "H's_rate_over_D's": 1.1}}}, {"hop": "the proton moves to another O", "saddles_on_the_way": 1, "H_moves_Å": [1.42], "film's_change": {"furthest_move": "O by 0.95 Å", "move_over_0.5_Å": "1 O and 1 Zn", "bonds_broken": "1 Zn–O", "bonds_made": "1 Zn–O"}, "saddle": {"its_unstable_mode_moves_most": "H", "hydrogen": [{"nearest_O_Å": 1.228, "next_O_Å": 1.25, "between_those_O_Å": 2.46, "nearest_O's_metals": "Ga at 1.84 Å (4 O), Ga at 1.87 Å (4 O)", "Bader_charge_e": 0.63}], "atoms_within_3.5_Å_of_the_moving_H_xyz": "H 0.00 0.00 0.00; O -0.95 -0.11 0.77; O 0.72 0.19 -1.01; Ga -2.36 0.19 -0.39; Zn -0.32 1.68 -1.73; Zn -0.27 -1.26 -2.18; Ga 2.49 0.35 -0.50; O 0.33 -2.53 -0.88; O -1.72 0.13 -2.16; Ga -0.86 -0.21 2.64; O -0.26 2.85 -0.13; O 2.84 -1.16 0.43; O 2.53 1.78 0.60; O 0.57 -1.35 2.89; Ga 2.04 -2.65 -0.35", "imaginary_wavenumber_cm⁻¹": 975}, "end": {"hydrogen_is": "a hydroxyl", "hydrogen": [{"nearest_O_Å": 1.005, "next_O_Å": 1.75, "between_those_O_Å": 2.72, "nearest_O's_metals": "Ga at 1.88 Å (4 O), Zn at 2.02 Å (4 O), Zn at 2.21 Å (4 O)", "Bader_charge_e": 0.63}]}, "end_over_the_start_eV": {"r²SCAN": 0.63, "HSE06": 0.66, "DD-PBE0": 0.66, "HISS": 0.66, "HSE06, relaxed": 0.66}, "barrier_eV": {"r²SCAN": 0.8, "HSE06": 0.86, "DD-PBE0": 0.89, "HISS": 0.94, "HSE06, relaxed": 0.86}, "barrier's_range_across_methods": {"eV": 0.14, "percent_of_their_mean": 16}, "zero-point_change_eV": -0.12, "rates": {"100 °C": {"prefactor_THz": 420.0, "log10_of_the_rate_per_second": {"r²SCAN": 3.8, "HSE06": 3.0, "DD-PBE0": 2.6, "HISS": 1.9, "HSE06, relaxed": 3.0}, "range_in_decades": 1.9, "H's_rate_over_D's": 3.5}, "250 °C": {"prefactor_THz": 150.0, "log10_of_the_rate_per_second": {"r²SCAN": 6.5, "HSE06": 5.9, "DD-PBE0": 5.6, "HISS": 5.1, "HSE06, relaxed": 5.9}, "range_in_decades": 1.4, "H's_rate_over_D's": 2.5}, "400 °C": {"prefactor_THz": 85.0, "log10_of_the_rate_per_second": {"r²SCAN": 7.9, "HSE06": 7.5, "DD-PBE0": 7.3, "HISS": 6.9, "HSE06, relaxed": 7.5}, "range_in_decades": 1.1, "H's_rate_over_D's": 2.1}}}, {"hop": "the proton moves to another O", "saddles_on_the_way": 2, "H_moves_Å": [3.83], "film's_change": {"furthest_move": "O by 0.38 Å"}, "saddle": {"its_unstable_mode_moves_most": "H", "hydrogen": [{"nearest_O_Å": 1.234, "next_O_Å": 1.27, "between_those_O_Å": 2.32, "nearest_O's_metals": "Ga at 1.82 Å (4 O), Ga at 1.83 Å (4 O)", "Bader_charge_e": 0.61}], "atoms_within_3.5_Å_of_the_moving_H_xyz": "H 0.00 0.00 0.00; O -0.12 -0.84 -0.90; O 0.35 0.00 1.22; Ga 0.28 -1.79 0.62; O -0.94 2.63 -0.33; Ga -1.07 -0.95 -2.44; Ga -0.35 0.83 2.70; O 2.29 1.89 0.31; O 1.03 1.59 -2.41; Ga -0.72 2.14 -2.10; Zn 0.71 2.95 0.66; O -1.09 -2.66 1.44; O -1.84 0.74 -2.56; O 1.83 -2.70 0.65", "imaginary_wavenumber_cm⁻¹": 1346}, "end": {"hydrogen_is": "a hydroxyl", "hydrogen": [{"nearest_O_Å": 0.995, "next_O_Å": 1.64, "between_those_O_Å": 2.61, "nearest_O's_metals": "Ga at 1.91 Å (4 O), Ga at 1.92 Å (4 O)", "Bader_charge_e": 0.63}]}, "end_over_the_start_eV": {"r²SCAN": 0.1, "HSE06": 0.08, "DD-PBE0": 0.06, "HISS": 0.03, "HSE06, relaxed": 0.08}, "barrier_eV": {"r²SCAN": 1.14, "HSE06": 1.12, "DD-PBE0": 1.11, "HISS": 1.1, "HSE06, relaxed": 1.13}, "barrier's_range_across_methods": {"eV": 0.04, "percent_of_their_mean": 3}, "zero-point_change_eV": -0.08, "rates": {"100 °C": {"prefactor_THz": 330.0, "log10_of_the_rate_per_second": {"r²SCAN": -0.9, "HSE06": -0.7, "DD-PBE0": -0.4, "HISS": -0.4, "HSE06, relaxed": -0.7}, "range_in_decades": 0.5, "H's_rate_over_D's": 7.9}, "250 °C": {"prefactor_THz": 69.0, "log10_of_the_rate_per_second": {"r²SCAN": 2.9, "HSE06": 3.0, "DD-PBE0": 3.2, "HISS": 3.2, "HSE06, relaxed": 3.0}, "range_in_decades": 0.3, "H's_rate_over_D's": 3.3}, "400 °C": {"prefactor_THz": 37.0, "log10_of_the_rate_per_second": {"r²SCAN": 5.1, "HSE06": 5.1, "DD-PBE0": 5.3, "HISS": 5.3, "HSE06, relaxed": 5.1}, "range_in_decades": 0.3, "H's_rate_over_D's": 2.4}}}, {"hop": "the proton moves to another O", "saddles_on_the_way": 2, "H_moves_Å": [1.44], "film's_change": {"furthest_move": "Zn by 0.76 Å", "move_over_0.5_Å": "2 Zn and 2 O", "bonds_broken": "1 Zn–O", "bonds_made": "1 Zn–O"}, "saddle": {"its_unstable_mode_moves_most": "H", "hydrogen": [{"nearest_O_Å": 1.168, "next_O_Å": 1.3, "between_those_O_Å": 2.4, "nearest_O's_metals": "Ga at 1.86 Å (4 O), Zn at 1.99 Å (4 O), Zn at 2.16 Å (4 O)", "Bader_charge_e": 0.62}], "atoms_within_3.5_Å_of_the_moving_H_xyz": "H 0.00 0.00 0.00; O 0.64 -0.98 -0.01; O -0.69 0.96 -0.54; Zn 0.66 0.11 -1.87; Ga -1.95 1.43 0.73; Zn -0.64 -2.43 0.44; O 1.79 1.56 -1.28; Ga 2.40 -1.37 0.41; Zn 0.19 2.72 -0.74; O -1.86 -1.91 -0.96; O -1.07 1.75 2.21; O -0.08 -0.96 -3.20; O 3.24 0.11 1.11; O -3.40 0.31 0.55; Ga 3.07 1.61 0.12", "imaginary_wavenumber_cm⁻¹": 812}, "end": {"hydrogen_is": "a hydroxyl", "hydrogen": [{"nearest_O_Å": 0.987, "next_O_Å": 1.88, "between_those_O_Å": 2.77, "nearest_O's_metals": "Ga at 1.92 Å (4 O), Zn at 2.01 Å (4 O), Zn at 2.35 Å (4 O)", "Bader_charge_e": 0.6}]}, "end_over_the_start_eV": {"r²SCAN": 0.83, "HSE06": 0.81, "DD-PBE0": 0.77, "HISS": 0.73, "HSE06, relaxed": 0.81}, "barrier_eV": {"r²SCAN": 1.19, "HSE06": 1.2, "DD-PBE0": 1.19, "HISS": 1.2, "HSE06, relaxed": 1.2}, "barrier's_range_across_methods": {"eV": 0.01, "percent_of_their_mean": 1}, "zero-point_change_eV": -0.1, "rates": {"100 °C": {"prefactor_THz": 530.0, "log10_of_the_rate_per_second": {"r²SCAN": -1.3, "HSE06": -1.5, "DD-PBE0": -1.4, "HISS": -1.5, "HSE06, relaxed": -1.5}, "range_in_decades": 0.2, "H's_rate_over_D's": 3.8}, "250 °C": {"prefactor_THz": 200.0, "log10_of_the_rate_per_second": {"r²SCAN": 2.8, "HSE06": 2.7, "DD-PBE0": 2.8, "HISS": 2.7, "HSE06, relaxed": 2.7}, "range_in_decades": 0.1, "H's_rate_over_D's": 2.5}, "400 °C": {"prefactor_THz": 130.0, "log10_of_the_rate_per_second": {"r²SCAN": 5.2, "HSE06": 5.1, "DD-PBE0": 5.2, "HISS": 5.1, "HSE06, relaxed": 5.1}, "range_in_decades": 0.1, "H's_rate_over_D's": 2.1}}}], "notes": ["It also shifts to and from a neighbouring place, over less than 0.2 eV and with too low a barrier back to count as a hop."]}, {"charge": "−1", "start": {"hydrogen_is": "H on metal", "hydrogen": [{"nearest_O_Å": 2.395, "its_metals": "Zn at 1.59 Å (3 O), Zn at 1.79 Å (4 O)", "Bader_charge_e": -0.4}]}, "search": "22 relaxations at neighbouring places, 14 NEBs and 17 saddles", "ionising": "It can give electrons to the conduction band, as it becomes a hydroxyl. In r²SCAN the lowest such way found has its top 1.29 eV over the start. That is only an upper bound, and has no rate, since the band lies well over its true edge at this k-point.", "hops": [{"hop": "H moves among the metals", "saddles_on_the_way": 2, "H_moves_Å": [1.61], "film's_change": {"furthest_move": "Zn by 1.17 Å", "move_over_0.5_Å": "4 Zn and 3 O", "bonds_broken": "4 Zn–O", "bonds_made": "1 Ga–O and 6 Zn–O"}, "saddle": {"its_unstable_mode_moves_most": "H", "hydrogen": [{"nearest_O_Å": 2.492, "its_metals": "Zn at 1.53 Å (2 O)", "Bader_charge_e": -0.35}], "atoms_within_3.5_Å_of_the_moving_H_xyz": "H 0.00 0.00 0.00; Zn 1.11 -0.34 -1.00; O 1.30 -1.56 1.44; O -1.46 1.78 -1.21; Zn -0.56 -1.60 2.01; O -2.09 -0.38 1.55; O 0.13 -0.36 -2.75; Ga -1.53 1.29 2.08; Ga -1.47 0.48 -2.50; Ga 0.07 2.79 -1.08; O 1.31 2.72 0.18; O 0.15 1.48 2.80; O 2.72 0.20 -1.80; O -2.64 -0.77 -1.91; Ga 1.56 2.36 1.90; Zn 3.00 -0.69 1.47; Ga 1.25 -3.20 0.61", "imaginary_wavenumber_cm⁻¹": 67}, "end": {"hydrogen_is": "H on metal", "hydrogen": [{"nearest_O_Å": 2.406, "its_metals": "Zn at 1.63 Å (3 O), Ga at 1.91 Å (4 O)", "Bader_charge_e": -0.47}]}, "end_over_the_start_eV": {"r²SCAN": 0.14, "HSE06": 0.12, "DD-PBE0": 0.12, "HISS": 0.18, "HSE06, relaxed": 0.12}, "barrier_eV": {"r²SCAN": 0.35, "HSE06": 0.35, "DD-PBE0": 0.34, "HISS": 0.36, "HSE06, relaxed": 0.35}, "barrier's_range_across_methods": {"eV": 0.02, "percent_of_their_mean": 6}, "zero-point_change_eV": -0.03, "other_saddles_that_slow_it": [{"over_r²SCAN's_highest_eV": {"r²SCAN": -0.01, "HSE06": 0.03, "DD-PBE0": 0.06, "HISS": 0.11}, "imaginary_wavenumber_cm⁻¹": 113, "zero-point_change_eV": -0.07, "prefactor_THz": {"100 °C": 66.0, "250 °C": 49.0, "400 °C": 43.0}}], "rates": {"100 °C": {"prefactor_THz": 37.0, "log10_of_the_rate_per_second": {"r²SCAN": 8.7, "HSE06": 8.5, "DD-PBE0": 8.3, "HISS": 7.4, "HSE06, relaxed": 8.4}, "range_in_decades": 1.3, "H's_rate_over_D's": 1.1}, "250 °C": {"prefactor_THz": 36.0, "log10_of_the_rate_per_second": {"r²SCAN": 10.0, "HSE06": 9.8, "DD-PBE0": 9.7, "HISS": 9.1, "HSE06, relaxed": 9.8}, "range_in_decades": 0.9, "H's_rate_over_D's": 1.1}, "400 °C": {"prefactor_THz": 36.0, "log10_of_the_rate_per_second": {"r²SCAN": 10.7, "HSE06": 10.6, "DD-PBE0": 10.5, "HISS": 10.0, "HSE06, relaxed": 10.5}, "range_in_decades": 0.7, "H's_rate_over_D's": 1.1}}, "notes": ["Its rates, and H's over D's (in r²SCAN), count the other saddle given too, while the barrier and the prefactor beside them are those of r²SCAN's highest alone. A height over it is from single points at both saddles, as the search left them, with spin tested only at a narrow gap. Relaxed HSE06 takes HSE06's."]}, {"hop": "from H on metal to a hydroxyl", "saddles_on_the_way": 1, "H_moves_Å": [2.63], "film's_change": {"furthest_move": "O by 0.92 Å", "move_over_0.5_Å": "1 O", "bonds_broken": "1 Ga–O", "bonds_made": "1 Ga–O and 1 Zn–O"}, "saddle": {"its_unstable_mode_moves_most": "H", "hydrogen": [{"nearest_O_Å": 1.266, "next_O_Å": 2.9, "between_those_O_Å": 3.2, "nearest_O's_metals": "Ga at 1.91 Å (4 O), Zn at 1.97 Å (4 O), Zn at 2.15 Å (4 O)", "Bader_charge_e": 0.11}], "atoms_within_3.5_Å_of_the_moving_H_xyz": "H 0.00 0.00 0.00; O 0.00 -0.76 1.01; Zn 0.40 0.31 -1.67; Zn 1.90 0.21 0.70; Ga 0.06 -2.36 -0.04; Zn -1.90 -0.93 1.48; O 0.68 -2.19 -1.77; O 1.88 2.02 1.46; O -1.72 -2.68 0.45; O -0.83 0.38 -3.21; O -0.90 2.39 2.18; O -3.19 0.48 0.96; O 3.37 -0.31 -0.47; O 1.84 1.01 -2.70; O 0.31 3.37 -0.56; Ga 0.48 3.21 1.21", "imaginary_wavenumber_cm⁻¹": 1156}, "end": {"hydrogen_is": "a hydroxyl", "hydrogen": [{"nearest_O_Å": 0.978, "next_O_Å": 1.85, "between_those_O_Å": 2.81, "nearest_O's_metals": "Zn at 1.97 Å (4 O), Zn at 2.13 Å (5 O), Zn at 2.23 Å (4 O)", "Bader_charge_e": 0.59}], "trapped_electrons": {"of_the_highest_filled_level": "Zn with 3 O has 17% (and gains 0.49 e), Ga with 3 O has 15% (and gains 0.51 e), Zn with 4 O has 9% (and gains 0.17 e)", "closest_of_those_metals": "Zn–Ga at 2.43 Å, against 2.81 in the perfect film"}}, "end_over_the_start_eV": {"r²SCAN": 0.32, "HSE06": 0.3, "DD-PBE0": 0.34, "HISS": 0.45, "HSE06, relaxed": 0.3}, "barrier_eV": {"r²SCAN": 1.06, "HSE06": 1.16, "DD-PBE0": 1.24, "HISS": 1.4, "HSE06, relaxed": 1.14}, "barrier's_range_across_methods": {"eV": 0.34, "percent_of_their_mean": 28}, "zero-point_change_eV": -0.1, "rates": {"100 °C": {"prefactor_THz": 2700.0, "log10_of_the_rate_per_second": {"HSE06": -0.2, "DD-PBE0": -1.4, "HISS": -3.5, "HSE06, relaxed": 0.0}, "range_in_decades": 3.4, "H's_rate_over_D's": 3.7}, "250 °C": {"prefactor_THz": 920.0, "log10_of_the_rate_per_second": {"HSE06": 3.8, "DD-PBE0": 3.0, "HISS": 1.5, "HSE06, relaxed": 3.9}, "range_in_decades": 2.5, "H's_rate_over_D's": 2.2}, "400 °C": {"prefactor_THz": 600.0, "log10_of_the_rate_per_second": {"HSE06": 6.1, "DD-PBE0": 5.5, "HISS": 4.3, "HSE06, relaxed": 6.2}, "range_in_decades": 1.9, "H's_rate_over_D's": 1.9}}, "notes": ["At the saddle, in r²SCAN, the highest filled level lies over the conduction edge or within 0.3 eV of it, so in a larger cell the band may take its electrons."]}]}], "note_on_the_runs": "A run of rough relaxations has up to four, with the time of all and the steps of the longest.", "run_times": ["rough r²SCAN relaxations of a search, in our DFT code, 15 runs (163 atoms): 98 to 1,448 s each on 4 vCPUs (AMD EPYC, Intel Xeon).", "rough r²SCAN bands, with their saddles and descents, in our DFT code, 42 runs (163 atoms): 129 to 3,563 s each on 8 vCPUs (AMD EPYC, Intel Xeon).", "rough r²SCAN bands, with their saddles and descents, in our DFT code, 52 runs (163 atoms): 197 to 8,042 s each on 4 vCPUs (AMD EPYC, Intel Xeon).", "rough r²SCAN bands, with their saddles and descents, in our DFT code, 6 runs (163 atoms): 24 to 92 s each on one H100.", "a rough r²SCAN saddle and its descents, in our DFT code (163 atoms): 584 s on 4 vCPUs (Intel Xeon).", "r²SCAN saddle search and single point, in our DFT code (163 atoms): 319 s on 8 vCPUs (Intel Xeon).", "single points in HSE06, DD-PBE0, HISS, with the search for lower states, in our DFT code, 12 runs (163 atoms): 36 to 89 s each on one H100.", "HSE06 saddle search and single point, in our DFT code, 6 runs (163 atoms): 23 to 39 s each on one H100.", "r²SCAN relaxation and single point, in our DFT code (163 atoms): 257 s on 8 vCPUs (Intel Xeon).", "HSE06 relaxation and single point, in our DFT code, 6 runs (163 atoms): 21 to 36 s each on one H100.", "the whole cell's rough r²SCAN force constants, by finite differences, in our DFT code, 9 runs (163 atoms): 154 to 225 s each on one H100.", "r²SCAN saddle search and single point, in our DFT code, 6 runs (163 atoms): 13 to 17 s each on one H100.", "r²SCAN relaxation and single point, in our DFT code, 5 runs (163 atoms): 12 to 20 s each on one H100.", "single points in r²SCAN, HSE06, DD-PBE0, HISS, with the search for lower states, in our DFT code, 2 runs (163 atoms): 39 to 41 s each on one H100."]}